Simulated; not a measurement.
{"step": "CHC* → C2* + H*", "face": "θ-CuAl₂(101)", "about": "Part of a network of reactions for the thermal atomic layer deposition of CuAl2 on itself. The slab was cut from the crystal at rev-vdW-DF2's lattice (a = 6.044, c = 4.870 Å), and is 6.3 Å thick, with its lowest 42% of atoms held and Al and Cu outermost. In rev-vdW-DF2 its surface energy is 20% above that of the lowest face that was tried, (001), at chemical potentials midway between those of the film's equilibria with its two neighbouring solids. In rev-vdW-DF2's tests of this slab with Cl, CO and an adatom, a finer k-mesh than the energies' moved an energy of adsorption by up to 0.03 eV (2.5%), a wider cell (where the site was the same) by 0.01 eV (1.1%), and more held layers by 0.11 eV (10.4%), where the percentages are of those energies' mean size. By rev-vdW-DF2's static energies this ending would take up more Al even at the film's Al-poor limit, so a lone fragment here binds to a face that would probably be partly covered. The film is taken to be this form of the crystal, though it may grow in another, or be amorphous.", "method": "Plane-wave PAW DFT in our DFT code. rev-vdW-DF2 made the structures and vibrations, from starts that learned potentials proposed, and r²SCAN+rVV10, optB88-vdW and RPBE are single points on those structures. optB88-vdW is close kin to rev-vdW-DF2, so their agreement shows little, and RPBE has no dispersion, so it binds large fragments too weakly. A star marks what is adsorbed. Each fragment is alone in its cell on a clean face, where a film that grows is crowded and rough. Energies are electronic, with no zero-point energy unless they say so. The slab is Al48Cu24, with its lowest 30 atoms held, in a cell of 1.41 nm² by 22.5 Å, with a dipole correction. Its k-mesh is 2×2 shifted for structures and 3×3 shifted for energies, which are extrapolated from a Gaussian smearing of 0.2 eV. Each energy had a search for lower electronic states. rev-vdW-DF2's also tested for a magnet, and the other methods have spin only where it found one. Wavenumbers are with the slab held still, so by the reduced mass the stretch of a bond to one of its atoms is too low, by up to about half where that atom is much the lighter. Reactants and products are each at their lowest found, and apart, from runs that aren't among those timed here. Atoms count as bonded within 1.22 times the sum of their covalent radii plus 0.1 Å, and hollows of different stacking aren't told apart.", "search": "The learned potential PET-MAD began 18 scans and 40 guesses with the bonds half made, and refined the lowest, which it also tried at 24 other places. Another learned potential climbed from 32 copies of the lowest tops. DFT tried 4 of the lowest paths, and a lower one may exist. Moves between sites and conformers are taken to be faster than the step. One calculator jumped between all these structures, which is the likely cause of any warning on its trajectory's energy.", "known_errors": ["Against 15 barriers of small molecules on Ru, Rh, Ir and NiAl, derived from measurements (three are those of functionals that match molecular beams, one of them RPBE), the mean absolute error was 0.41 eV (46% of the mean size) in rev-vdW-DF2, 0.50 (55%) in r²SCAN+rVV10, 0.35 (39%) in optB88-vdW and 0.16 (18%) in RPBE. On average rev-vdW-DF2 put the 7 from the gas 0.56 eV (77%) too low, the 5 splittings on the surface 0.29 eV (31%) too low and the 3 recombinations 0.28 eV (22%) too high. In rev-vdW-DF2, 29 differences between them of over 0.2 eV (0.87 on average) were 58% off, and 86% had the right sign. So rev-vdW-DF2 missed our pass mark (0.2 eV and 25%, with differences under 50% off and 85% right in sign). RPBE met it. Trends between faces are barely tested. No measured case had a halogen, a precursor or a large ligand, or was on Mo or a silicide.", "A random 162 steps were searched again on PET-MAD alone, about three times as hard and from another seed. In rev-vdW-DF2 its top was over 0.1 eV lower (about 14% of a typical barrier) in 24, and that much higher in 11. Only 10 of the lower ones were converged saddles that lead to the products, and those were at most 0.5 eV lower.", "As a test of the program alone, VASP made r²SCAN+rVV10 single points on the same structures for 1099 steps of smaller fragments without spin. Its barriers differed from our DFT code's by a mean 0.004 eV (0.6% of their mean size), and by at most 0.03."], "outcome": "The top is a saddle that was converged on DFT's forces, with a negative curvature along its mode. DFT relaxations from its two sides gave the structures before and after it. Those could stop at 0.05 eV/Å, so either may be a shelf and no true minimum.", "top_above_the_reactants_eV": {"rev-vdW-DF2": 1.42, "r²SCAN+rVV10": 1.54, "optB88-vdW": 1.35, "RPBE": 1.53, "range": "0.19 eV, 13% of their mean size (0.19 eV without RPBE)"}, "reaction_energy_eV": {"rev-vdW-DF2": 0.51, "r²SCAN+rVV10": 0.44, "optB88-vdW": 0.47, "RPBE": 0.6, "range": "0.16 eV, 32% of their mean size (0.07 eV without RPBE)", "signs": "agree"}, "rates": {"about": "By transition-state theory, at kT/h over the highest in free energy of the top and the two sides, with no tunnelling, diffusion or count of equivalent paths. Where two fragments meet, a constant is per site, and is to be multiplied by both coverages. The adsorbate's atoms vibrate harmonically on a rigid slab, with imaginary modes and those under 50 cm⁻¹ raised to that, which understates the entropy of what is loosely bound.", "°C": [200, 300, 400], "forward": {"rev-vdW-DF2_zero_point_change_to_the_top_eV": -0.14, "rev-vdW-DF2_prefactor_over_the_top_at_300_°C_per_s": "1.2e+13", "log10_rate_constant_per_s": {"rev-vdW-DF2": [-0.6, 1.8, 3.5], "r²SCAN+rVV10": [-1.9, 0.8, 2.7], "optB88-vdW": [0.1, 2.4, 4.1], "RPBE": [-1.8, 0.9, 2.7], "range": [2.0, 1.6, 1.4], "range_without_RPBE": [2.0, 1.6, 1.4]}}, "backward": {"rev-vdW-DF2_zero_point_change_to_the_top_eV": -0.02, "rev-vdW-DF2_prefactor_over_the_top_at_300_°C_per_s": "6.5e+12", "log10_rate_constant_per_s": {"rev-vdW-DF2": [3.4, 5.0, 6.2], "r²SCAN+rVV10": [1.4, 3.4, 4.8], "optB88-vdW": [3.7, 5.3, 6.4], "RPBE": [3.2, 4.9, 6.1], "range": [2.3, 1.9, 1.6], "range_without_RPBE": [2.3, 1.9, 1.6]}}}, "in_rev-vdW-DF2": {"apart": {"CHC*": "C to 3 Al; C to 2 Al and 1 Cu", "C2*": "C to 2 Al and 1 Cu; C to 3 Al", "H*": "H to 1 Al and 1 Cu"}, "along_the_path": {"before": {"eV_against_the_top_on_the_structures_mesh": -1.43, "parting_C2–H3_Å": 1.1, "bonded": "C to 3 Al; C to 2 Al and 1 Cu"}, "top": {"eV_against_the_top_on_the_structures_mesh": 0.0, "parting_C2–H3_Å": 1.72, "bonded": "C to 3 Al; C to 2 Al and 1 Cu; H to 1 Al"}, "after": {"eV_against_the_top_on_the_structures_mesh": -0.77, "parting_C2–H3_Å": 3.06, "bonded": "C to 3 Al; C to 2 Al and 1 Cu; H to 1 Al"}}, "at_the_top": {"bonds_to_the_slab_Å": {"C1–Al(s)": [2.01, 2.02, 2.26], "C2–Al(s)": [2.09, 2.13], "C2–Cu(s)": [2.12], "H3–Al(s)": [1.7]}, "own_bonds_Å": {"C1–C2": 1.33}, "bader_charge_e": -2.68, "bader_charges_e": {"C1": -1.33, "C2": -0.92, "H3": -0.43}, "work_function_eV": {"clean": 4.6, "with_it": 4.61}, "d_band_centre_of_the_bonded_atoms_when_clean_eV": -3.3, "largest_move_of_a_slab_atom_Å": 1.24, "wavenumbers_cm-1": "989i 248 341 376 440 462 780 1410 1486", "structure_Å": "C1 0.00 0.00 -0.20; C2 -1.09 -0.54 0.35; H3 -1.55 0.52 1.62; Al(s) 0.91 -0.66 -1.88; Al(s) -1.62 1.52 0.24; Al(s) 1.44 1.38 -0.02; Cu(s) -3.08 -0.70 -0.38; Al(s) -1.49 -2.58 0.10"}}, "doubts": ["Some of these results are doubtful; see the notes after them."], "notes_on_the_results": {"doubts": ["C2* moves an atom of the slab by 0.76 Å, so it doesn't simply lie on the face as that was cut.", "The top moves an atom of the slab by 1.24 Å, so it doesn't simply lie on the face as that was cut."]}, "run_times": ["a search for a fragment's poses with the learned potential PET-MAD (75 atoms): 161 s on 16 vCPUs (AMD EPYC).", "a search for a step's saddles with the learned potential PET-MAD (75 atoms): 577 s on 16 vCPUs (AMD EPYC).", "rev-vdW-DF2 search for a saddle and its ends in our DFT code, with the learned potential PET-MAD choosing the steps, 2 runs (75 atoms): 348 to 719 s each on 16 vCPUs (AMD EPYC, Intel Xeon).", "rev-vdW-DF2 relaxation of a slab in our DFT code (72 atoms): 53 s on 16 vCPUs (Intel Xeon).", "rev-vdW-DF2 single point on a slab in our DFT code, with a search for lower electronic states, 3 runs (72 to 75 atoms): 18 to 276 s each on 16 vCPUs (AMD EPYC, Intel Xeon).", "r²SCAN+rVV10 single point on a slab in our DFT code, with a search for lower electronic states, 2 runs (72 to 75 atoms): 152 to 179 s each on 16 vCPUs (Intel Xeon).", "optB88-vdW single point on a slab in our DFT code, with a search for lower electronic states, 2 runs (72 to 75 atoms): 28 to 64 s each on 16 vCPUs (AMD EPYC, Intel Xeon).", "RPBE single point on a slab in our DFT code, with a search for lower electronic states, 2 runs (72 to 75 atoms): 21 to 39 s each on 16 vCPUs (AMD EPYC).", "searches for saddles and their ends with a learned potential, and not DFT (75 atoms): 24 s on one shared H100.", "rev-vdW-DF2 force constants of an adsorbate by finite differences in our DFT code (75 atoms): 190 s on 16 vCPUs (AMD EPYC)."]}